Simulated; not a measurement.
{"formula": "KNb2Cl11", "space_group": "P-1", "property": "Bader charges", "method": {"name": "r²SCAN+rVV10, with Bader's analysis of the density", "program": "our DFT code", "known_error": "In our tests on over 100 crystals, our DFT code's and VASP's mean charges of an element differed by 0.01 e in the median, and by about 0.3 e at most, in perchlorates, where our DFT code's match a calculation with all the electrons."}, "notes": ["Sites are numbered by element in the order of the structure's list, and are given only where an element's atoms differ by 0.05 e or more.", "A Bader charge is not an oxidation state: in a salt it's usually smaller, and in an alloy it also counts how the atoms share the space.", "Our own script averages the atoms' charges, and gives any maximum of the density on a bond between two like atoms of a non-metal or metalloid to those atoms.", "The remaining notes are on the crystal's structure and ground state.", "The gap of a halide in r²SCAN+rVV10 is typically 25 to 35% too narrow, by our tests."], "values": {"mean_charges_e": {"K": 0.88, "Nb": 2.44, "Cl": -0.52}, "charges_of_unlike_sites_e": {"Cl1": -0.44, "Cl2": -0.56, "Cl3": -0.56, "Cl4": -0.44, "Cl5": -0.48, "Cl6": -0.69, "Cl7": -0.59, "Cl8": -0.53, "Cl9": -0.43, "Cl10": -0.56, "Cl11": -0.48}, "mean_basin_volumes_Å3": {"K": 21.0, "Nb": 10.9, "Cl": 29.8}}, "structure": {"cell": {"a": 6.678, "b": 6.829, "c": 16.9, "alpha": 79.16, "beta": 78.34, "gamma": 85.23}, "sites": [["K", "2i", 0.2436, 0.2416, 0.0099], ["Nb", "2i", 0.167, 0.6713, 0.1647], ["Nb", "2i", 0.3243, 0.8281, 0.5915], ["Cl", "2i", -0.0007, 0.8763, 0.6583], ["Cl", "2i", 0.048, 0.0363, 0.8518], ["Cl", "2i", 0.1029, 0.5149, 0.8489], ["Cl", "2i", 0.0885, 0.6376, 0.3038], ["Cl", "2i", 0.22, 0.7085, 0.4876], ["Cl", "2i", 0.2558, 0.7206, 0.0108], ["Cl", "2i", 0.314, 0.1689, 0.4994], ["Cl", "2i", 0.3809, 0.3814, 0.1676], ["Cl", "2i", 0.4151, 0.5213, 0.6552], ["Cl", "2i", 0.4499, 0.87, 0.1501], ["Cl", "2i", 0.4631, 0.9935, 0.6737]], "relaxed_in": "r²SCAN+rVV10", "starting_structure": "a calculated one from the Materials Project"}, "ground_state": {"method": "r²SCAN+rVV10", "program": "our DFT code", "energy_above_hull_meV_per_atom": 1, "magnetic_order": "none"}, "run_times": {"this_property": ["Our DFT code, r²SCAN+rVV10 single point with Bader charges (28 atoms, 60 k-points): 36 s on 16 vCPUs (AMD EPYC)."]}}